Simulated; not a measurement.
{"step": "Si3H8* → SiH3SiHSiH3* + H*", "face": "hexagonal MoSi₂(10-11)", "about": "Part of a network of reactions for the thermal atomic layer deposition of MoSi2 on itself. The slab was cut from the crystal at rev-vdW-DF2's lattice (a = 4.612, c = 6.600 Å), and is 6.8 Å thick, with its lowest 45% of atoms held and Si outermost. In rev-vdW-DF2 it had the lowest surface energy, by only 0.7%, of 24 endings of 6 low-index faces that aren't polar, each in its smallest cell, at chemical potentials midway between those of the film's equilibria with its two neighbouring solids. In rev-vdW-DF2's tests of this slab with Cl, CO and an adatom, a finer k-mesh than the energies' moved an energy of adsorption by up to 0.02 eV (1.5%), a wider cell (where the site was the same) by 0.02 eV (1.3%), and more held layers by 0.03 eV (2.0%), where the percentages are of those energies' mean size. The solid MoSi2 of a cycle's reactions is the usual form, against which this one's static energy is +0.028 eV an atom in rev-vdW-DF2. The film is taken to be this form of the crystal, though it may grow in another, or be amorphous.", "method": "Plane-wave PAW DFT in our DFT code. rev-vdW-DF2 made the structures and vibrations, from starts that learned potentials proposed, and r²SCAN+rVV10, optB88-vdW and RPBE are single points on those structures. optB88-vdW is close kin to rev-vdW-DF2, so their agreement shows little, and RPBE has no dispersion, so it binds large fragments too weakly. A star marks what is adsorbed. Each fragment is alone in its cell on a clean face, where a film that grows is crowded and rough. Energies are electronic, with no zero-point energy unless they say so. The slab is Mo18Si42, with its lowest 27 atoms held, in a cell of 1.07 nm² by 25 Å, with a dipole correction. Its k-mesh is 2×2 shifted for structures and 3×3 for energies, which are extrapolated from a Gaussian smearing of 0.2 eV. Each energy had a search for lower electronic states. rev-vdW-DF2's also tested for a magnet, and the other methods have spin only where it found one. Wavenumbers are with the slab held still, so by the reduced mass the stretch of a bond to one of its atoms is too low, by up to about half where that atom is much the lighter. Reactants and products are each at their lowest found, and apart, from runs that aren't among those timed here. For a metal complex that any cycle doses, a whole silane, H2, O2, O3 and N2O, that is only among the forms in which it lands from the gas. Free molecules and solids were relaxed in rev-vdW-DF2 too, in cells and meshes of their own, and each method has one cutoff for them and the slab. Atoms count as bonded within 1.22 times the sum of their covalent radii plus 0.1 Å, and hollows of different stacking aren't told apart.", "search": "The learned potential PET-MAD began 18 scans and 40 guesses with the bonds half made, and refined the lowest, which it also tried at 24 other places. Another learned potential climbed from 32 copies of the lowest tops. DFT tried 4 of the lowest paths, and a lower one may exist. Moves between sites and conformers are taken to be faster than the step. One calculator jumped between all these structures, which is the likely cause of any warning on its trajectory's energy.", "known_errors": ["Against 15 barriers of small molecules on Ru, Rh, Ir and NiAl, derived from measurements (three are those of functionals that match molecular beams, one of them RPBE), the mean absolute error was 0.41 eV (46% of the mean size) in rev-vdW-DF2, 0.50 (55%) in r²SCAN+rVV10, 0.35 (39%) in optB88-vdW and 0.16 (18%) in RPBE. On average rev-vdW-DF2 put the 7 from the gas 0.56 eV (77%) too low, the 5 splittings on the surface 0.29 eV (31%) too low and the 3 recombinations 0.28 eV (22%) too high. In rev-vdW-DF2, 29 differences between them of over 0.2 eV (0.87 on average) were 58% off, and 86% had the right sign. So rev-vdW-DF2 missed our pass mark (0.2 eV and 25%, with differences under 50% off and 85% right in sign). RPBE met it. Trends between faces are barely tested. No measured case had a halogen, a precursor or a large ligand, or was on Mo or a silicide.", "A random 162 steps were searched again on PET-MAD alone, about three times as hard and from another seed. In rev-vdW-DF2 its top was over 0.1 eV lower (about 14% of a typical barrier) in 24, and that much higher in 11. Only 10 of the lower ones were converged saddles that lead to the products, and those were at most 0.5 eV lower.", "As a test of the program alone, VASP made r²SCAN+rVV10 single points on the same structures for 1099 steps of smaller fragments without spin. Its barriers differed from our DFT code's by a mean 0.004 eV (0.6% of their mean size), and by at most 0.03."], "outcome": "The top is a saddle that was converged on DFT's forces, with a negative curvature along its mode. DFT relaxations from its two sides gave the structures before and after it. Those could stop at 0.05 eV/Å, so either may be a shelf and no true minimum. The saddle's mode hardly changes the reacting Si–H distance, so it's mainly another motion, such as a turn, a slide or an approach to the slab.", "top_above_the_reactants_eV": {"rev-vdW-DF2": 0.19, "r²SCAN+rVV10": 0.2, "optB88-vdW": 0.22, "RPBE": 0.37, "range": "0.18 eV, 73% of their mean size (0.03 eV without RPBE)"}, "top_above_the_free_molecule_eV": {"rev-vdW-DF2": -0.33, "r²SCAN+rVV10": -0.29, "optB88-vdW": -0.41, "RPBE": 0.63, "range": "1.04 eV, 251% of their mean size (0.12 eV without RPBE)", "signs": "differ, but only by RPBE's"}, "reaction_energy_eV": {"rev-vdW-DF2": -1.16, "r²SCAN+rVV10": -1.4, "optB88-vdW": -1.01, "RPBE": -0.77, "range": "0.63 eV, 58% of their mean size (0.39 eV without RPBE)", "signs": "agree"}, "rates": {"about": "By transition-state theory, at kT/h over the highest in free energy of the top and the two sides, with no tunnelling, diffusion or count of equivalent paths. Where two fragments meet, a constant is per site, and is to be multiplied by both coverages. The adsorbate's atoms vibrate harmonically on a rigid slab, with imaginary modes and those under 50 cm⁻¹ raised to that, which understates the entropy of what is loosely bound.", "°C": [200, 300, 400], "forward": {"rev-vdW-DF2_zero_point_change_to_the_top_eV": -0.02, "rev-vdW-DF2_prefactor_over_the_top_at_300_°C_per_s": "1.6e+12", "log10_rate_constant_per_s": {"rev-vdW-DF2": [10.4, 10.7, 10.9], "r²SCAN+rVV10": [10.3, 10.7, 10.9], "optB88-vdW": [10.1, 10.5, 10.8], "RPBE": [8.5, 9.1, 9.6], "range": [1.9, 1.6, 1.3], "range_without_RPBE": [0.3, 0.2, 0.1]}}, "backward": {"rev-vdW-DF2_zero_point_change_to_the_top_eV": 0.01, "rev-vdW-DF2_prefactor_over_the_top_at_300_°C_per_s": "2.4e+13", "log10_rate_constant_per_s": {"rev-vdW-DF2": [-1.2, 1.4, 3.2], "r²SCAN+rVV10": [-3.8, -0.7, 1.4], "optB88-vdW": [0.2, 2.5, 4.2], "RPBE": [1.0, 3.2, 4.8], "range": [4.8, 3.9, 3.4], "range_without_RPBE": [4.0, 3.2, 2.8]}}, "from_the_gas": {"about": "Of an ideal gas that is trapped at every collision, and then either leaves or takes this step, on 15 sites a nm².", "collisions_per_site_and_s_at_10_Pa": [8400.0, 7600.0, 7000.0], "log10_chance_per_collision": {"rev-vdW-DF2": [-0.9, -1.3, -1.6], "r²SCAN+rVV10": [-1.3, -1.7, -1.9], "optB88-vdW": [-0.3, -0.7, -1.1], "RPBE": [-11.0, -9.7, -8.7], "range": [10.7, 9.0, 7.6], "range_without_RPBE": [1.0, 1.0, 0.8]}}}, "in_rev-vdW-DF2": {"apart": {"Si3H8*": "no bond to the slab", "H*": "H to 1 Mo and 1 Si", "SiH3SiHSiH3*": "Si to 1 Mo and 1 Si; H to 1 Mo"}, "along_the_path": {"before": {"eV_against_the_top_on_the_structures_mesh": -0.13, "parting_Si5–H6_Å": 1.5, "bonded": "no bond to the slab"}, "top": {"eV_against_the_top_on_the_structures_mesh": 0.0, "parting_Si5–H6_Å": 1.53, "bonded": "no bond to the slab"}, "after": {"eV_against_the_top_on_the_structures_mesh": -0.73, "parting_Si5–H6_Å": 2.32, "bonded": "Si to 1 Mo and 2 Si; H to 1 Mo and 1 Si"}}, "at_the_top": {"bonds_to_the_slab_Å": "none, and the nearest contact is 2.28 Å", "own_bonds_Å": {"Si1–H2": 1.5, "Si1–H3": 1.5, "Si1–H4": 1.49, "Si1–Si5": 2.36, "Si5–H6": 1.53, "Si5–H7": 1.5, "Si5–Si8": 2.35, "Si8–H9": 1.5, "Si8–H10": 1.49, "Si8–H11": 1.5}, "bader_charge_e": -0.02, "bader_charges_e": {"Si1": 1.98, "Si5": 1.16, "Si8": 1.97}, "work_function_eV": {"clean": 5.07, "with_it": 4.71}, "largest_move_of_a_slab_atom_Å": 0.17, "wavenumbers_cm-1": "27i 31 44 49 78 88 106 110 132 302 364 399 411 454 533 548 613 671 796 825 851 898 903 908 910 1848 2123 2130 2134 2143 2146 2150 2162", "structure_Å": "Si1 0.00 0.00 3.16; H2 0.33 -0.45 4.55; H3 1.07 -0.49 2.23; H4 -0.04 1.49 3.13; Si5 -2.07 -0.96 2.58; H6 -2.31 -0.76 1.09; H7 -3.20 -0.27 3.28; Si8 -2.11 -3.27 3.03; H9 -3.32 -3.92 2.43; H10 -0.88 -3.92 2.47; H11 -2.13 -3.47 4.51"}}, "notes": ["Si3H8* is taken as it lands from the gas, with no full bond from its Si to the slab. A form with one may be much lower, and may be the one in which it lands on another face.", "In RPBE the reactant lies above the free molecule at this structure, so that method's rates here mean little."], "run_times": ["a search for a fragment's poses with the learned potential PET-MAD (71 atoms): 670 s on 16 vCPUs (Intel Xeon).", "a search for a step's saddles with the learned potential PET-MAD (71 atoms): 529 s on 16 vCPUs (Intel Xeon).", "rev-vdW-DF2 search for a saddle and its ends in our DFT code, with the learned potential PET-MAD choosing the steps, 2 runs (71 atoms): 329 to 1,048 s each on 16 vCPUs (AMD EPYC, Intel Xeon).", "rev-vdW-DF2 relaxation of a slab in our DFT code (60 atoms): 35 s on 16 vCPUs (Intel Xeon).", "rev-vdW-DF2 single point on a slab in our DFT code, with a search for lower electronic states, 3 runs (60 to 71 atoms): 21 to 171 s each on 16 vCPUs (AMD EPYC, Intel Xeon).", "r²SCAN+rVV10 single point on a slab in our DFT code, with a search for lower electronic states, 2 runs (60 to 71 atoms): 94 to 162 s each on 16 vCPUs (Intel Xeon).", "optB88-vdW single point on a slab in our DFT code, with a search for lower electronic states, 2 runs (60 to 71 atoms): 38 to 55 s each on 16 vCPUs (Intel Xeon).", "RPBE single point on a slab in our DFT code, with a search for lower electronic states, 2 runs (60 to 71 atoms): 33 to 41 s each on 16 vCPUs (Intel Xeon).", "searches for saddles and their ends with a learned potential, and not DFT (71 atoms): 15 s on one shared H100.", "rev-vdW-DF2 force constants of an adsorbate by finite differences in our DFT code, 2 runs (71 atoms): 353 to 372 s each on 16 vCPUs (AMD EPYC)."]}